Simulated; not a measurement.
{"material": "Ni₅Ga₃ on Ge(001)", "family": "metallic compounds on silicon and germanium", "design": {"semiconductor": "Ge", "face": "(001)", "contact": "Ni5Ga3"}, "name": "Ni₅Ga₃ on Ge(001)", "semiconductor": "Ge", "semiconductor_face": "(001)", "contact": "Ni5Ga3", "contact_structure": "relaxed from COD 1523251", "contact_space_group": "Cmmm", "spin": "none, so any magnetic order is left out", "terminating_element": null, "segregated_element": null, "method": "Periodic cells of alternating semiconductor and contact, each with two interfaces and its own orientation of the contact, which takes the strain. The learned potential PET-MAD chose each cell's endings and arrangement. Our DFT code then relaxed all but the semiconductor's middle in r²SCAN (PAW, 480 eV). A barrier joins r²SCAN's Fermi level to the bulk's HSE06 band edges through the electrostatic potential in that middle, with spin–orbit coupling in the valence edge. It and the interface energy are means of the cell's two interfaces. The interface energy is against the bulk semiconductor and the strained contact, whose strain energy is the learned potential's, at the chemical potentials given, which are in the middle of any range that is left free, and against the pure element for any added atoms. That with no reservoir has each cell at the potentials that favour it least, of those that the two crystals allow. A relaxation has settled once its forces are under 0.12 eV/Å and the next step promises under 0.03 eV, or once they are under 0.35 eV/Å and two steps have gained under 0.03 eV.", "check_against_measurements": {"summary": "This method failed its comparison with measurements on such contacts. Against published barriers of 12 compound contacts on Si and Ge, half of them sputtered nitrides and most with one reading, it was 0.30 eV off (root mean square). The difference between two contacts was 0.36 eV off, which is worse than the 0.26 eV of predicting none, and had the right sign in only 7 of 18 pairs that differ by 0.2 eV or more. Three of the nitrides, including the worst miss, had an amorphous layer at the interface, which the calculation lacks, but it fails without them too. SiGe and interface energies are unchecked. So these values are this method's, and aren't known to be a real contact's.", "properties": {}}, "known_limit": "In the comparison with measurements, six of the seven contacts on Ge whose electron barriers were calculated under 0.35 eV measure 0.49 to 0.60 eV. So a low calculated electron barrier on Ge, or a high one for holes, is probably not a real contact's.", "notes": ["with one cell, the barrier is that of the arrangement found, and another search could give a different one", "every interface is clean and at 0 K; the search lets the outer 3 to 4 Å of each crystal mix, which for a reactive metal can take up most or all of the contact, as that may be only 11 Å thick", "the search is short and can miss the lowest arrangement, and the barriers have no image lowering or band bending", "the k-mesh is shifted to leave out the zone's centre, so states at a band's very edge aren't sampled; a negative barrier means that the Fermi level lies in the band, and its size is rough", "VASP supplied the band edges' small steps from the k-mesh to the true extrema, and the spin–orbit shift"], "caution": "Some of these results are doubtful; see the notes after them.", "electron_barrier_eV": 0.55, "hole_barrier_eV": 0.1, "hse06_band_gap_eV": 0.65, "interface_energy_J_per_m2": 0.96, "interface_energy_with_no_reservoir_J_per_m2": 1.01, "values_are": "means over the cells", "cells_without_a_result": 0, "barrier_standard_error_eV": 0.14, "barrier_standard_error_is": "from the 0.14 eV by which such a contact's cells usually scatter", "chemical_potentials_against_the_elements_eV": {"Ge": 0.0, "Ni": -0.29, "Ga": -0.48}, "cells": [{"contact_face": "(110)", "contact_strains_percent": [6.0, -4.2], "area_angstrom2": 112.7, "formula": "Ga56Ge104Ni96", "electron_barrier_eV": 0.55, "hole_barrier_eV": 0.1, "interface_energy_J_per_m2": 0.96, "rough_electron_barriers_at_the_semiconductors_upper_and_lower_faces_from_the_field_in_its_middle_eV": [0.65, 0.46], "depth_of_the_deepest_atom_whose_bonding_differs_from_the_bulks_angstrom": 4.1, "k_mesh": [4, 2, 1], "largest_force_eV_per_angstrom": 0.044, "relaxation_settled": true, "thickest_mixed_layer_angstrom": 1.5, "contact_atoms": 152, "contact_atoms_over_3.6_angstrom_from_the_semiconductors": 100, "structure_from_the_learned_potential": {"lattice_angstrom": [[4.013, 8.027, 0.0], [-12.04, 4.013, 0.0], [-3.239, 1.906, 36.454]], "species": ["Ga", "Ga", "Ga", "Ga", "Ga", "Ga", "Ni", "Ni", "Ni", "Ni", "Ni", "Ni", "Ga", "Ga", "Ga", "Ga", "Ni", "Ni", "Ni", "Ga", "Ni", "Ni", "Ga", "Ni", "Ni", "Ni", "Ge", "Ni", "Ni", "Ga", "Ge", "Ge", "Ga", "Ge", "Ge", "Ge", "Ni", "Ge", "Ge", "Ge", "Ge", "Ge", "Ge", "Ge", "Ge", "Ge", "Ge", "Ge", "Ge", "Ge", "Ge", "Ge", "Ge", "Ge", "Ge", "Ge", "Ge", "Ge", "Ge", "Ge", "Ge", "Ge", "Ge", "Ge", "Ge", "Ge", "Ge", "Ge", "Ge", "Ge", "Ge", "Ge", "Ge", "Ge", "Ge", "Ge", "Ge", "Ge", "Ge", "Ge", "Ge", "Ge", "Ge", "Ge", "Ge", "Ge", "Ge", "Ge", "Ge", "Ge", "Ge", "Ge", "Ge", "Ge", "Ge", "Ge", "Ge", "Ge", "Ge", "Ge", "Ge", "Ge", "Ge", "Ge", "Ge", "Ge", "Ge", "Ge", "Ge", "Ge", "Ge", "Ge", "Ge", "Ge", "Ge", "Ge", "Ge", "Ge", "Ge", "Ge", "Ge", "Ge", "Ge", "Ge", "Ge", "Ge", "Ge", "Ge", "Ge", "Ge", "Ni", "Ge", "Ge", "Ge", "Ge", "Ni", "Ge", "Ni", "Ni", "Ni", "Ni", "Ga", "Ni", "Ga", "Ga", "Ga", "Ga", "Ga", "Ni", "Ni", "Ni", "Ni", "Ni", "Ni", "Ni", "Ni", "Ni", "Ni", "Ni", "Ni", "Ga", "Ga", "Ga", "Ga", "Ga", "Ga", "Ni", "Ni", "Ni", "Ni", "Ni", "Ni", "Ga", "Ga", "Ga", "Ga", "Ga", "Ga", "Ni", "Ni", "Ni", "Ni", "Ni", "Ni", "Ni", "Ni", "Ni", "Ni", "Ni", "Ni", "Ga", "Ga", "Ga", "Ga", "Ga", "Ga", "Ni", "Ni", "Ni", "Ni", "Ni", "Ni", "Ni", "Ni", "Ni", "Ni", "Ni", "Ni", "Ga", "Ga", "Ga", "Ga", "Ga", "Ga", "Ni", "Ni", "Ni", "Ni", "Ni", "Ni", "Ga", "Ga", "Ga", "Ga", "Ga", "Ga", "Ni", "Ni", "Ni", "Ni", "Ni", "Ni", "Ni", "Ni", "Ni", "Ni", "Ni", "Ni", "Ga", "Ga", "Ga", "Ga", "Ga", "Ga", "Ni", "Ni", "Ni", "Ni", "Ni", "Ni", "Ni", "Ni", "Ni", "Ni", "Ni", "Ni"], "cartesian_positions_angstrom": [[-10.737, 5.098, -13.566], [-4.676, 3.24, -13.365], [1.928, 7.166, -13.63], [-3.919, 9.24, -13.151], [-1.339, 5.196, -13.444], [-7.185, 7.314, -13.104], [-3.324, 1.149, -13.147], [-0.062, 3.097, -13.262], [-8.714, 9.111, -13.471], [-5.852, 5.249, -12.804], [-2.62, 7.137, -12.882], [-5.163, 11.19, -12.731], [1.272, 4.833, -12.361], [-2.166, 2.985, -12.198], [-1.377, 8.875, -12.007], [-8.012, 4.896, -11.805], [-0.814, 0.843, -12.254], [-9.435, 6.815, -12.171], [-0.055, 6.874, -12.0], [-4.672, 7.057, -11.724], [-6.688, 2.907, -11.787], [-6.006, 9.006, -11.509], [-7.437, 10.889, -12.247], [-3.422, 5.022, -11.498], [-4.311, 2.688, -10.987], [2.454, 6.77, -11.233], [0.548, 2.313, -11.058], [-6.976, 6.799, -10.702], [-0.678, 4.563, -10.887], [1.21, 8.834, -10.743], [-1.929, 6.529, -10.538], [-5.621, 4.804, -10.455], [-8.396, 8.763, -10.927], [-4.739, 10.516, -10.364], [-9.169, 6.217, -9.814], [-2.209, 10.062, -9.611], [-0.412, 0.67, -9.603], [1.131, 5.571, -9.72], [-2.993, 3.83, -9.464], [-6.019, 8.125, -9.026], [-9.957, 4.069, -8.825], [-0.821, 2.958, -9.005], [1.736, 7.692, -8.601], [-2.085, 7.91, -8.513], [-6.136, 3.995, -8.178], [-9.819, 7.959, -8.233], [3.988, 8.037, -7.301], [-4.157, 8.011, -7.263], [-3.976, 4.075, -7.133], [-0.106, 8.013, -7.066], [-7.726, 8.18, -7.124], [-8.231, 4.12, -7.013], [0.149, 3.869, -6.968], [0.01, 1.885, -5.643], [-0.021, 5.986, -5.677], [-8.015, 6.15, -5.67], [-7.994, 10.121, -5.712], [-3.999, 2.043, -5.701], [-4.022, 6.078, -5.708], [-4.044, 10.027, -5.73], [-6.02, 10.033, -4.257], [-10.033, 6.02, -4.257], [-6.02, 2.007, -4.257], [-6.02, 6.02, -4.257], [2.007, 6.02, -4.257], [-2.007, 2.007, -4.257], [-2.007, 6.02, -4.257], [-10.033, 4.013, -2.838], [-10.033, 8.027, -2.838], [-6.02, 4.013, -2.838], [-6.02, 8.027, -2.838], [2.007, 8.027, -2.838], [-2.007, 4.013, -2.838], [-2.007, 8.027, -2.838], [-4.013, 8.027, -1.419], [-8.027, 4.013, -1.419], [0.0, 8.027, -1.419], [-4.013, 4.013, -1.419], [-8.027, 8.027, -1.419], [0.0, 0.0, -1.419], [0.0, 4.013, -1.419], [-4.013, 10.033, 0.0], [-8.027, 6.02, 0.0], [-4.013, 2.007, 0.0], [-4.013, 6.02, 0.0], [-8.027, 10.033, 0.0], [0.0, 2.007, 0.0], [0.0, 6.02, 0.0], [-2.007, 6.02, 1.419], [-6.02, 2.007, 1.419], [2.007, 6.02, 1.419], [-2.007, 2.007, 1.419], [-6.02, 6.02, 1.419], [-6.02, 10.033, 1.419], [-10.033, 6.02, 1.419], [-2.007, 8.027, 2.838], [-6.02, 4.013, 2.838], [2.007, 8.027, 2.838], [-2.007, 4.013, 2.838], [-6.02, 8.027, 2.838], [-10.033, 4.013, 2.838], [-10.033, 8.027, 2.838], [0.0, 4.013, 4.257], [0.0, 8.027, 4.257], [-8.027, 8.027, 4.257], [0.0, 0.0, 4.257], [-4.013, 4.013, 4.257], [-4.013, 8.027, 4.257], [-8.027, 4.013, 4.257], [0.038, 6.034, 5.743], [-3.982, 2.011, 5.691], [-8.112, 10.04, 5.705], [-0.044, 1.982, 5.707], [-4.014, 5.996, 5.737], [-4.056, 10.011, 5.621], [-7.953, 6.056, 5.631], [-2.043, 10.011, 6.997], [-6.044, 5.961, 7.205], [-9.972, 6.05, 6.957], [2.014, 6.015, 7.298], [-1.988, 5.992, 7.163], [-2.03, 1.878, 7.237], [-6.067, 10.104, 7.046], [-6.777, 3.848, 8.472], [-6.053, 8.112, 8.47], [-1.801, 3.94, 8.566], [1.8, 3.849, 8.609], [-9.502, 4.108, 8.35], [-2.017, 8.101, 8.539], [2.045, 7.965, 8.878], [-0.01, 3.477, 10.086], [-7.995, 7.887, 10.017], [-11.041, 5.106, 10.078], [-3.96, 8.985, 9.818], [-4.828, 3.903, 10.102], [0.966, 7.172, 10.748], [-0.791, 5.775, 10.51], [-2.72, 4.492, 10.645], [3.116, 8.313, 10.965], [-9.566, 6.614, 11.008], [-5.922, 8.447, 10.859], [-1.11, 8.522, 10.917], [-2.737, 10.731, 10.738], [-8.161, 4.591, 11.15], [-1.866, 2.45, 11.437], [-7.305, 10.539, 11.306], [-4.558, 6.398, 11.119], [1.437, 4.777, 11.528], [-4.969, 10.517, 12.111], [0.423, 2.562, 12.433], [-4.361, 2.523, 11.967], [-8.305, 8.605, 12.281], [-10.33, 4.502, 12.342], [-7.076, 6.534, 12.109], [1.108, 8.692, 12.571], [-3.629, 8.494, 12.097], [-2.323, 6.514, 12.104], [-5.78, 4.567, 12.178], [2.488, 6.618, 12.636], [-0.889, 4.552, 12.618], [0.197, 6.587, 13.469], [-3.314, 4.428, 13.13], [3.526, 8.582, 13.523], [-9.264, 6.547, 13.412], [-5.945, 8.5, 13.268], [-2.62, 10.494, 13.16], [-1.349, 8.419, 13.353], [-7.979, 4.404, 13.589], [-7.176, 10.487, 13.761], [1.511, 4.519, 13.933], [-1.671, 2.544, 13.919], [-4.636, 6.419, 13.517], [-6.723, 6.155, 14.57], [-0.607, 4.363, 15.109], [-10.012, 4.242, 14.819], [-3.404, 8.173, 14.547], [-4.007, 2.074, 14.379], [2.786, 6.254, 14.999], [-5.386, 4.118, 14.555], [0.755, 2.284, 14.906], [-4.702, 10.201, 14.615], [-2.114, 6.119, 14.463], [1.5, 8.274, 15.012], [-7.984, 8.223, 14.776], [-5.503, 7.909, 15.685], [0.725, 6.062, 16.189], [-8.749, 5.975, 15.846], [-2.138, 9.911, 15.564], [-2.95, 3.841, 15.608], [-8.025, 12.035, 16.025], [-4.153, 5.841, 15.904], [-10.006, 7.966, 16.332], [-7.435, 3.849, 16.008], [-0.855, 7.812, 15.774], [-1.3, 1.998, 16.326], [-6.704, 9.918, 16.175], [-6.381, 5.83, 17.032], [-0.171, 3.964, 17.532], [-9.635, 3.863, 17.227], [-3.068, 7.78, 16.928], [-3.778, 1.732, 16.812], [-8.902, 9.953, 17.416], [-5.077, 3.786, 16.994], [-10.922, 5.921, 17.338], [-4.345, 9.829, 17.062], [-1.748, 5.74, 16.919], [1.817, 7.984, 17.433], [-7.65, 7.891, 17.244], [-5.294, 7.8, 18.128], [0.94, 5.912, 18.549], [-8.582, 5.858, 18.283], [-1.987, 9.766, 18.002], [-2.654, 3.692, 18.025], [-7.822, 11.904, 18.442], [-3.966, 5.699, 18.305], [-9.826, 7.84, 18.789], [-7.278, 3.729, 18.438], [-0.668, 7.661, 18.158], [-0.985, 1.87, 18.748], [-6.508, 9.802, 18.612], [-6.025, 5.466, 19.447], [0.066, 3.661, 19.97], [-5.308, 11.572, 19.661], [-2.744, 7.46, 19.342], [0.674, 9.373, 19.229], [-8.564, 9.582, 19.824], [-4.73, 3.407, 19.394], [-10.6, 5.619, 19.814], [-4.034, 9.501, 19.517], [-1.453, 5.422, 19.325], [2.207, 7.622, 19.919], [-7.294, 7.534, 19.709], [-4.812, 7.218, 20.562], [1.412, 5.379, 21.002], [-8.068, 5.279, 20.694], [-1.478, 9.198, 20.392], [-2.271, 3.124, 20.465], [-7.335, 11.333, 20.884], [-3.466, 5.129, 20.747], [-9.321, 7.261, 21.213], [-6.762, 3.142, 20.874], [-0.192, 7.134, 20.636], [-0.609, 1.291, 21.22], [-6.019, 9.211, 21.071], [-5.685, 5.127, 21.852], [0.47, 3.243, 22.339], [-4.964, 11.189, 22.067], [-2.403, 7.091, 21.731], [0.935, 9.066, 21.703], [-8.21, 9.225, 22.248], [-4.394, 3.082, 21.818], [-10.268, 5.212, 22.238], [-3.673, 9.138, 21.964], [-1.066, 5.058, 21.817], [2.511, 7.273, 22.344], [-6.932, 7.169, 22.199]]}, "structure_relaxed_in_r2scan": {"lattice_angstrom": [[4.013, 8.027, 0.0], [-12.04, 4.013, 0.0], [-3.226, 1.973, 36.467]], "species": ["Ga", "Ga", "Ga", "Ga", "Ga", "Ga", "Ni", "Ni", "Ni", "Ni", "Ni", "Ni", "Ga", "Ga", "Ga", "Ga", "Ni", "Ni", "Ni", "Ga", "Ni", "Ni", "Ga", "Ni", "Ni", "Ni", "Ge", "Ni", "Ni", "Ga", "Ge", "Ge", "Ga", "Ge", "Ge", "Ge", "Ni", "Ge", "Ge", "Ge", "Ge", "Ge", "Ge", "Ge", "Ge", "Ge", "Ge", "Ge", "Ge", "Ge", "Ge", "Ge", "Ge", "Ge", "Ge", "Ge", "Ge", "Ge", "Ge", "Ge", "Ge", "Ge", "Ge", "Ge", "Ge", "Ge", "Ge", "Ge", "Ge", "Ge", "Ge", "Ge", "Ge", "Ge", "Ge", "Ge", "Ge", "Ge", "Ge", "Ge", "Ge", "Ge", "Ge", "Ge", "Ge", "Ge", "Ge", "Ge", "Ge", "Ge", "Ge", "Ge", "Ge", "Ge", "Ge", "Ge", "Ge", "Ge", "Ge", "Ge", "Ge", "Ge", "Ge", "Ge", "Ge", "Ge", "Ge", "Ge", "Ge", "Ge", "Ge", "Ge", "Ge", "Ge", "Ge", "Ge", "Ge", "Ge", "Ge", "Ge", "Ge", "Ge", "Ge", "Ge", "Ge", "Ge", "Ge", "Ge", "Ge", "Ge", "Ni", "Ge", "Ge", "Ge", "Ge", "Ni", "Ge", "Ni", "Ni", "Ni", "Ni", "Ga", "Ni", "Ga", "Ga", "Ga", "Ga", "Ga", "Ni", "Ni", "Ni", "Ni", "Ni", "Ni", "Ni", "Ni", "Ni", "Ni", "Ni", "Ni", "Ga", "Ga", "Ga", "Ga", "Ga", "Ga", "Ni", "Ni", "Ni", "Ni", "Ni", "Ni", "Ga", "Ga", "Ga", "Ga", "Ga", "Ga", "Ni", "Ni", "Ni", "Ni", "Ni", "Ni", "Ni", "Ni", "Ni", "Ni", "Ni", "Ni", "Ga", "Ga", "Ga", "Ga", "Ga", "Ga", "Ni", "Ni", "Ni", "Ni", "Ni", "Ni", "Ni", "Ni", "Ni", "Ni", "Ni", "Ni", "Ga", "Ga", "Ga", "Ga", "Ga", "Ga", "Ni", "Ni", "Ni", "Ni", "Ni", "Ni", "Ga", "Ga", "Ga", "Ga", "Ga", "Ga", "Ni", "Ni", "Ni", "Ni", "Ni", "Ni", "Ni", "Ni", "Ni", "Ni", "Ni", "Ni", "Ga", "Ga", "Ga", "Ga", "Ga", "Ga", "Ni", "Ni", "Ni", "Ni", "Ni", "Ni", "Ni", "Ni", "Ni", "Ni", "Ni", "Ni"], "cartesian_positions_angstrom": [[-10.739, 5.07, -13.564], [-4.692, 3.207, -13.351], [1.915, 7.135, -13.641], [-3.934, 9.212, -13.123], [-1.353, 5.177, -13.434], [-7.163, 7.301, -13.064], [-3.329, 1.115, -13.121], [-0.065, 3.088, -13.289], [-8.722, 9.047, -13.509], [-5.85, 5.224, -12.772], [-2.635, 7.124, -12.865], [-5.142, 11.183, -12.7], [1.274, 4.824, -12.365], [-2.166, 2.968, -12.204], [-1.386, 8.851, -11.98], [-8.02, 4.886, -11.764], [-0.798, 0.83, -12.268], [-9.438, 6.81, -12.173], [-0.054, 6.862, -11.979], [-4.675, 7.038, -11.69], [-6.684, 2.909, -11.762], [-6.012, 8.984, -11.36], [-7.412, 10.845, -12.252], [-3.415, 4.999, -11.46], [-4.312, 2.662, -10.984], [2.468, 6.761, -11.272], [0.52, 2.349, -11.044], [-7.012, 6.765, -10.686], [-0.673, 4.541, -10.902], [1.237, 8.829, -10.708], [-1.926, 6.51, -10.514], [-5.593, 4.816, -10.409], [-8.409, 8.756, -10.933], [-4.703, 10.524, -10.33], [-9.191, 6.234, -9.788], [-2.182, 10.063, -9.59], [-0.37, 0.67, -9.583], [1.094, 5.615, -9.739], [-3.008, 3.788, -9.436], [-6.026, 8.083, -9.001], [-9.963, 4.066, -8.833], [-0.839, 2.937, -8.982], [1.762, 7.681, -8.559], [-2.085, 7.899, -8.507], [-6.144, 3.993, -8.161], [-9.829, 8.008, -8.244], [3.976, 8.033, -7.268], [-4.155, 8.017, -7.261], [-3.993, 4.077, -7.1], [-0.1, 8.035, -7.062], [-7.736, 8.175, -7.121], [-8.257, 4.125, -7.008], [0.154, 3.883, -6.962], [0.008, 1.897, -5.633], [-0.018, 6.001, -5.682], [-8.014, 6.144, -5.667], [-7.993, 10.108, -5.699], [-4.0, 2.043, -5.685], [-4.03, 6.083, -5.699], [-4.045, 10.029, -5.73], [-6.02, 10.033, -4.257], [-10.033, 6.02, -4.257], [-6.02, 2.007, -4.257], [-6.02, 6.02, -4.257], [2.007, 6.02, -4.257], [-2.007, 2.007, -4.257], [-2.007, 6.02, -4.257], [-10.033, 4.013, -2.838], [-10.033, 8.027, -2.838], [-6.02, 4.013, -2.838], [-6.02, 8.027, -2.838], [2.007, 8.027, -2.838], [-2.007, 4.013, -2.838], [-2.007, 8.027, -2.838], [-4.013, 8.027, -1.419], [-8.027, 4.013, -1.419], [0.0, 8.027, -1.419], [-4.013, 4.013, -1.419], [-8.027, 8.027, -1.419], [0.0, 0.0, -1.419], [0.0, 4.013, -1.419], [-4.013, 10.033, 0.0], [-8.027, 6.02, 0.0], [-4.013, 2.007, 0.0], [-4.013, 6.02, 0.0], [-8.027, 10.033, 0.0], [0.0, 2.007, 0.0], [0.0, 6.02, 0.0], [-2.007, 6.02, 1.419], [-6.02, 2.007, 1.419], [2.007, 6.02, 1.419], [-2.007, 2.007, 1.419], [-6.02, 6.02, 1.419], [-6.02, 10.033, 1.419], [-10.033, 6.02, 1.419], [-2.007, 8.027, 2.838], [-6.02, 4.013, 2.838], [2.007, 8.027, 2.838], [-2.007, 4.013, 2.838], [-6.02, 8.027, 2.838], [-10.033, 4.013, 2.838], [-10.033, 8.027, 2.838], [0.0, 4.013, 4.257], [0.0, 8.027, 4.257], [-8.027, 8.027, 4.257], [0.0, 0.0, 4.257], [-4.013, 4.013, 4.257], [-4.013, 8.027, 4.257], [-8.027, 4.013, 4.257], [0.038, 6.033, 5.732], [-3.995, 2.019, 5.682], [-8.1, 10.037, 5.692], [-0.051, 1.982, 5.688], [-4.012, 5.995, 5.731], [-4.056, 10.009, 5.606], [-7.956, 6.054, 5.621], [-2.063, 10.046, 6.978], [-6.046, 5.962, 7.196], [-9.978, 6.041, 6.928], [2.023, 6.017, 7.285], [-1.985, 6.001, 7.16], [-2.035, 1.881, 7.215], [-6.05, 10.082, 7.034], [-6.817, 3.873, 8.448], [-6.044, 8.098, 8.462], [-1.744, 3.938, 8.538], [1.798, 3.839, 8.569], [-9.518, 4.099, 8.31], [-2.011, 8.134, 8.499], [2.058, 7.971, 8.864], [0.027, 3.449, 10.06], [-8.003, 7.899, 10.0], [-11.012, 5.109, 10.085], [-3.951, 9.007, 9.822], [-4.828, 3.901, 10.084], [0.981, 7.138, 10.722], [-0.786, 5.744, 10.53], [-2.699, 4.443, 10.613], [3.13, 8.3, 10.947], [-9.555, 6.632, 11.023], [-5.924, 8.429, 10.842], [-1.1, 8.505, 10.865], [-2.774, 10.803, 10.693], [-8.172, 4.625, 11.176], [-1.855, 2.439, 11.442], [-7.305, 10.533, 11.308], [-4.585, 6.388, 11.126], [1.432, 4.779, 11.54], [-4.971, 10.522, 12.101], [0.427, 2.562, 12.436], [-4.368, 2.495, 11.934], [-8.306, 8.604, 12.284], [-10.337, 4.499, 12.354], [-7.066, 6.536, 12.119], [1.096, 8.684, 12.548], [-3.628, 8.494, 12.086], [-2.351, 6.496, 12.071], [-5.788, 4.555, 12.174], [2.488, 6.608, 12.657], [-0.902, 4.538, 12.64], [0.177, 6.584, 13.446], [-3.339, 4.421, 13.104], [3.514, 8.585, 13.506], [-9.266, 6.55, 13.416], [-5.949, 8.511, 13.249], [-2.624, 10.492, 13.121], [-1.361, 8.412, 13.31], [-7.984, 4.4, 13.609], [-7.18, 10.488, 13.774], [1.496, 4.517, 13.945], [-1.67, 2.533, 13.933], [-4.656, 6.421, 13.525], [-6.734, 6.158, 14.573], [-0.629, 4.371, 15.121], [-10.018, 4.246, 14.826], [-3.413, 8.174, 14.53], [-4.018, 2.06, 14.366], [2.776, 6.252, 15.004], [-5.403, 4.114, 14.552], [0.744, 2.285, 14.923], [-4.706, 10.205, 14.614], [-2.146, 6.112, 14.44], [1.497, 8.263, 15.022], [-7.997, 8.23, 14.78], [-5.509, 7.908, 15.676], [0.726, 6.068, 16.209], [-8.754, 5.976, 15.851], [-2.154, 9.9, 15.553], [-2.979, 3.829, 15.599], [-8.028, 12.026, 16.025], [-4.157, 5.835, 15.903], [-10.012, 7.964, 16.354], [-7.431, 3.845, 16.022], [-0.866, 7.796, 15.746], [-1.305, 1.995, 16.334], [-6.694, 9.917, 16.189], [-6.376, 5.829, 17.03], [-0.162, 3.97, 17.553], [-9.635, 3.869, 17.242], [-3.077, 7.783, 16.918], [-3.791, 1.721, 16.799], [-8.883, 9.947, 17.414], [-5.08, 3.782, 16.996], [-10.925, 5.919, 17.349], [-4.345, 9.831, 17.061], [-1.759, 5.731, 16.902], [1.828, 7.99, 17.455], [-7.644, 7.89, 17.25], [-5.296, 7.804, 18.126], [0.964, 5.918, 18.567], [-8.582, 5.867, 18.285], [-1.982, 9.765, 17.99], [-2.651, 3.687, 18.018], [-7.831, 11.909, 18.448], [-3.962, 5.701, 18.304], [-9.815, 7.846, 18.819], [-7.274, 3.731, 18.455], [-0.662, 7.644, 18.139], [-0.961, 1.888, 18.774], [-6.49, 9.807, 18.629], [-6.019, 5.471, 19.445], [0.074, 3.682, 20.001], [-5.299, 11.574, 19.676], [-2.74, 7.465, 19.332], [0.69, 9.362, 19.23], [-8.551, 9.59, 19.832], [-4.722, 3.4, 19.39], [-10.585, 5.613, 19.832], [-4.021, 9.505, 19.52], [-1.46, 5.425, 19.317], [2.232, 7.632, 19.978], [-7.286, 7.538, 19.723], [-4.804, 7.228, 20.567], [1.437, 5.404, 21.053], [-8.06, 5.281, 20.711], [-1.48, 9.2, 20.392], [-2.282, 3.125, 20.473], [-7.32, 11.337, 20.907], [-3.46, 5.139, 20.745], [-9.313, 7.267, 21.244], [-6.744, 3.148, 20.898], [-0.195, 7.139, 20.622], [-0.596, 1.311, 21.254], [-6.002, 9.216, 21.097], [-5.682, 5.147, 21.852], [0.486, 3.279, 22.392], [-4.954, 11.207, 22.089], [-2.407, 7.107, 21.733], [0.923, 9.079, 21.72], [-8.192, 9.241, 22.26], [-4.384, 3.114, 21.834], [-10.263, 5.225, 22.258], [-3.659, 9.155, 21.978], [-1.059, 5.074, 21.816], [2.544, 7.309, 22.416], [-6.917, 7.191, 22.236]]}}], "notes_on_the_results": {"notes": ["at hole barriers under 0.02 eV the Fermi level is inside r²SCAN's own valence band, whose holes may hold the barrier up", "the search could add or remove atoms at the chemical potentials given, as if from a reservoir, and the interface energy includes what that gained; had the two crystals been their only source, with pure elements left over, the same cells would give 1.01 J/m², or less if those elements reacted in turn"]}, "run_times": ["structure search with the learned potential PET-MAD (256 atoms): 994 s on 16 vCPUs (Intel Xeon).", "r²SCAN relaxation in our DFT code (256 atoms): 422 s on 60 vCPUs (AMD EPYC).", "r²SCAN single point in our DFT code (256 atoms): 1,303 s on 60 vCPUs (AMD EPYC)."]}